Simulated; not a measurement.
{"formula": "AgInTeS", "space_group": "I2_12_12_1", "property": "surface energy and band edges", "of": {"face": "(0 1 1)", "terminations": ["Ag, with Te at 0.52 Å beneath it as cut", "S, with In at 0.59 Å beneath it as cut"]}, "method": {"name": "r²SCAN+rVV10 on a slab", "program": "dft"}, "notes": ["The cut breaks 4.9 Ag–S (2.55 Å), 2.5 Ag–Te (2.81 Å) and 2.5 In–Te (2.76 Å) bonds per nm², for the two new faces together.", "The slab's two sides differ, so its energy and stress are their means, and any pair of numbers is in the order of the terminations.", "The slab is bare and stoichiometric. A learned potential (PET-OMat) chose its cut and starting positions, from which r²SCAN+rVV10 relaxed it, with its middle held.", "The values leave out spin–orbit coupling.", "The remaining notes are on the crystal's structure and ground state.", "r²SCAN+rVV10 puts Cu's and Ag's filled d levels too high, so such a compound's gap is typically 0.6 to 1.1 eV too narrow, and can close.", "With spin–orbit coupling a gap in r²SCAN+rVV10 is usually too narrow, so it needn't be nearer the real one than the gap without."], "caution": "Some of these results are doubtful; see the notes after them.", "values": {"mean_surface_energy_J_per_m2": null, "ionisation_energy_eV": null, "electron_affinity_eV": null}, "structure": {"cell": {"a": 6.017, "b": 6.318, "c": 11.949}, "sites": [["Ag", "4c", 0, 0.25, 0.0927], ["In", "4c", 0, 0.25, 0.6194], ["Te", "4a", 0.7733, 0, 0.25], ["S", "4b", 0.25, 0.975, 0]], "relaxed_in": "r²SCAN+rVV10", "starting_structure": "a calculated one, made by putting other elements into a structure from the Materials Project or the Crystallography Open Database and relaxing it with the learned potential PET-OMat", "slab": {"atoms": 24, "thickness_A": 16.8, "surface_cell": {"a": 6.02, "b": 7.4, "gamma": 66.0}}}, "ground_state": {"method": "r²SCAN+rVV10", "program": "dft", "energy_above_hull_meV_per_atom": 44, "magnetic_order": "none"}, "notes_on_the_results": {"notes": ["More than 3.5 Å below the face, neighbouring atoms move 0.6 Å against each other as the slab relaxes, so it may no longer be a piece of this crystal. So its figures are unreliable, and none is given as a value."], "on_the_method": {"known_error": "None applies, since it gives no value."}}, "run_times": {"this_property": ["The learned potential PET-OMat, first guess at the structure, which DFT may not use (8 atoms): 13 s on 4 vCPUs (AMD EPYC).", "The learned potential PET-OMat, screening and relaxations of candidate slabs, 3 runs (at most 128 atoms): from 72 s (1 face) to 4.5 min (14 faces) on 16 vCPUs (AMD EPYC), summing to 7.2 min.", "r²SCAN+rVV10 single point, 12 runs: from 11 s (16 atoms, 105 k-points) to 68 s (40 atoms, 16 k-points, cell with vacuum) on 16 vCPUs, summing to 7.2 min.", "r²SCAN+rVV10 single point, 3 runs (8 atoms): from 24 s (128 k-points) to 40 s (140 k-points) on 4 vCPUs (Intel Xeon), summing to 1.7 min.", "r²SCAN+rVV10 relaxation in a fixed cell, 6 runs (cell with vacuum): from 22 s (24 atoms, 9 k-points, 7 steps) to 92 s (48 atoms, 8 k-points, 9 steps) on 16 vCPUs, summing to 5.8 min.", "r²SCAN+rVV10 single point with band energies, 2 runs (bands at 20 k-points, cell with vacuum): 2.0 min (32 atoms, 20 k-points) and 2.3 min (40 atoms, 16 k-points) on 16 vCPUs (Intel Xeon).", "r²SCAN+rVV10 single point with band energies (8 atoms, 75 k-points, bands at 1 k-point): 14 s on 4 vCPUs (Intel Xeon).", "HSE06 single point with band energies (8 atoms, 75 k-points, bands at 2 k-points): 15 s on 16 vCPUs (AMD EPYC).", "HSE06 single point (8 atoms, 75 k-points): 45 s on 16 vCPUs (AMD EPYC).", "HSE06 single point, 2 runs (24 atoms, 9 k-points, cell with vacuum): 1.9 to 2.1 min each on 16 vCPUs (Intel Xeon).", "Together these used 8.0 vCPU-hours.", "These runs were for 4 cuts of its faces together."]}}